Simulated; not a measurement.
{"material": "amorphous Al₄₅B₂₅Ba₂₁Si₉ oxide", "family": "silicate glasses and oxynitrides", "design": {"base": "Al", "second": "Ba", "second_percent": 21, "third": "B", "third_percent": 25, "fourth": "Si", "fourth_percent": 9, "nitrogen": 0}, "nominal_atomic_percent": {"Al": 18.44, "B": 10.25, "Ba": 8.61, "O": 59.02, "Si": 3.69}, "method": "One cell of this glass, which learned potentials quenched from the melt and DFT then relaxed. One cell's values scatter about the glass's. Springs kept the hot anions from pairing. So fast a quench leaves more disorder than a real glass has, and the composition may really crystallise or unmix. VASP then calculated the cells in r²SCAN+rVV10 at one k-point, without spin. A cell counts as relaxed if no force is over 0.15 eV/Å. A learned potential proposes how the ions follow a strain or a field, and directions in which it slides are pinned. That can leave one cell's modulus a fifth too high. The moduli are Voigt's averages, an upper bound. Neighbours are counted within 1.32 times the cation's usual distance to its three nearest anions, and their means are over the cations. The mean bond length averages each kind of bond's median. The formation energy is from the elements' crystals and molecules, whose runs had their own cutoff and k-meshes, with no correction. The electrons' responses are plain r²SCAN's. The spectrum is of independent electrons on a finer mesh, with the empty bands raised by HSE06's shift. Tauc's line is fitted where α is 30,000 to 200,000 per cm, and no gap is given where it ends well below the cells' lowest transitions. The index is at 633 nm, from ε∞ in a finite field, with that spectrum's dispersion.", "check_against_measurements": {"summary": "Against measurements on dense films and bulk glasses of oxides and oxynitrides, this method's mean error, and its root-mean-square error in a change, were: density 1% low and 5% (45 cases); Young's modulus 18% low and 21% (29 cases); index 1% high and 3% (34 cases); dielectric constant κ 3% low and 37% (76 cases); Tauc gap 13% low and 23% (31 cases, and 1 with no value). Over amorphous materials of all sorts, they were 1% high and 2% for 50 bond lengths, and 1% high and 13% for 53 coordination numbers. No formation energy or thermal conductivity was compared.", "properties": {"density": {"bar": "met", "least_change_taken_as_resolved": "12%"}, "Young's modulus": {"bar": "missed, with an error in a change of 21% (23% among films), against a bar of 11% and 64% for predicting no change", "least_change_taken_as_resolved": "26%"}, "refractive index": {"bar": "missed, with an error in a change of 4.1% among films, against a bar of 3.5% and 19% for predicting no change", "least_change_taken_as_resolved": "7%"}, "dielectric constant κ": {"bar": "missed, with an error in a change of 37% (45% among films), against a bar of 15% and 90% for predicting no change", "least_change_taken_as_resolved": "45%"}, "Tauc gap": {"bar": "missed, with an error in a change of 23%, against a bar of 9% and 39% for predicting no change", "least_change_taken_as_resolved": "26%"}, "mean bond length": {"bar": "missed, with an error in a change of 2.7% among films, against a bar of 2% and 22% for predicting no change", "least_change_taken_as_resolved": "4%"}, "mean coordination number": {"bar": "missed, with an error in a change of 13% (15% among films), against a bar of 10% and 69% for predicting no change", "least_change_taken_as_resolved": "17%"}}}, "atoms_in_the_cell": {"Al": 18, "B": 10, "Ba": 8, "O": 58, "Si": 4}, "density_g_per_cm3": 3.353, "youngs_modulus_gpa": 67.226, "mean_coordination": 4.75, "mean_bond_length_angstrom": 2.083, "formation_energy_ev_per_atom": -3.083, "static_dielectric_constant": 7.627, "refractive_index": 1.613, "tauc_gap_ev": 6.226, "bulk_modulus_gpa": 58.722, "shear_modulus_gpa": 25.674, "electronic_dielectric_constant": 2.561, "hse06_gap_between_levels_at_gamma_ev": 5.084, "failures": [], "structure_from_the_learned_potential": {"cubic_cell_side_angstrom": 11.104, "positions_angstrom": {"Al": [[0.559, 4.083, 9.046], [9.845, 8.999, 7.825], [2.47, 3.339, 3.17], [1.584, 4.752, 5.75], [9.097, 3.668, 10.608], [7.34, 8.28, 1.597], [4.485, 8.689, 1.836], [7.067, 6.359, 3.53], [2.506, 1.845, 5.478], [6.116, 10.909, 9.048], [2.192, 7.365, 5.03], [1.522, 8.982, 2.545], [4.814, 1.904, 7.278], [6.43, 2.227, 0.408], [0.239, 5.246, 3.625], [11.021, 3.207, 1.26], [10.043, 6.65, 9.999], [0.84, 0.124, 7.809]], "B": [[2.466, 9.025, 9.013], [4.717, 7.846, 4.339], [4.786, 8.6, 9.817], [4.115, 3.246, 1.57], [2.676, 3.661, 8.208], [8.176, 4.395, 5.13], [6.033, 10.397, 0.447], [10.5, 1.835, 9.405], [7.438, 9.768, 7.661], [6.99, 3.694, 7.138]], "Ba": [[9.567, 10.478, 11.087], [10.042, 1.973, 5.806], [6.031, 7.01, 6.889], [3.048, 0.804, 10.743], [5.362, 0.484, 3.684], [9.85, 8.98, 4.578], [2.5, 6.037, 0.163], [6.373, 5.538, 10.525]], "O": [[3.824, 3.275, 7.704], [1.66, 1.69, 3.847], [4.123, 1.264, 5.753], [0.422, 1.56, 1.48], [9.89, 8.311, 9.42], [2.037, 10.138, 8.436], [6.095, 9.789, 7.492], [1.319, 8.619, 4.249], [2.681, 3.576, 4.953], [0.007, 6.679, 0.325], [3.83, 7.806, 5.381], [5.746, 7.604, 1.237], [0.882, 4.023, 2.487], [0.349, 0.837, 9.386], [5.49, 6.74, 4.189], [6.279, 0.58, 10.881], [6.434, 2.459, 6.944], [7.783, 7.929, 3.24], [8.803, 7.619, 0.821], [3.49, 9.15, 9.951], [3.474, 4.391, 1.956], [10.948, 8.733, 1.927], [4.81, 8.967, 3.555], [1.58, 4.051, 7.417], [3.742, 2.184, 2.382], [7.18, 5.065, 2.304], [1.917, 7.775, 8.817], [10.519, 2.849, 8.462], [5.803, 9.505, 10.208], [11.057, 3.932, 10.77], [7.211, 9.965, 1.14], [7.009, 2.341, 2.109], [8.221, 3.815, 6.364], [9.562, 1.88, 10.382], [7.391, 3.275, 10.6], [1.797, 5.894, 4.172], [2.826, 8.133, 1.723], [6.534, 4.734, 7.829], [8.431, 3.525, 4.036], [4.822, 10.337, 1.206], [1.837, 6.43, 6.578], [7.891, 10.626, 8.663], [1.373, 1.258, 6.627], [0.214, 5.892, 8.787], [8.907, 5.355, 10.053], [10.482, 10.507, 7.221], [10.264, 6.371, 2.863], [4.857, 3.069, 0.443], [10.907, 7.856, 6.975], [1.781, 10.679, 2.271], [4.983, 7.394, 9.322], [11.04, 4.443, 5.151], [2.292, 3.737, 9.54], [7.824, 5.679, 4.965], [9.281, 3.589, 1.484], [8.266, 8.875, 7.011], [10.557, 0.228, 3.632], [4.798, 0.859, 8.673]], "Si": [[0.898, 7.012, 7.776], [10.247, 7.31, 1.542], [7.943, 3.64, 2.459], [0.765, 0.707, 2.849]]}}, "structure_relaxed_by_dft": {"cubic_cell_side_angstrom": 11.062, "positions_angstrom": {"Al": [[0.568, 4.06, 8.997], [9.81, 8.975, 7.791], [2.466, 3.335, 3.147], [1.592, 4.748, 5.722], [9.077, 3.642, 10.543], [7.274, 8.24, 1.601], [4.418, 8.653, 1.821], [7.001, 6.327, 3.534], [2.542, 1.849, 5.455], [6.095, 10.879, 9.032], [2.172, 7.372, 5.035], [1.49, 8.953, 2.537], [4.822, 1.863, 7.251], [6.406, 2.222, 0.38], [0.23, 5.245, 3.612], [10.992, 3.212, 1.251], [10.017, 6.619, 9.956], [0.859, 0.11, 7.75]], "B": [[2.471, 8.984, 8.966], [4.667, 7.822, 4.333], [4.759, 8.568, 9.793], [4.102, 3.258, 1.54], [2.68, 3.627, 8.154], [8.141, 4.377, 5.137], [5.985, 10.348, 0.445], [10.487, 1.793, 9.375], [7.408, 9.72, 7.651], [6.992, 3.658, 7.17]], "Ba": [[9.498, 10.428, 11.056], [10.053, 1.987, 5.763], [5.994, 6.97, 6.878], [2.99, 0.82, 10.721], [5.361, 0.477, 3.601], [9.797, 8.955, 4.562], [2.518, 6.04, 0.114], [6.354, 5.512, 10.475]], "O": [[3.812, 3.236, 7.613], [1.671, 1.692, 3.839], [4.156, 1.254, 5.704], [0.471, 1.58, 1.459], [9.851, 8.276, 9.381], [2.048, 10.059, 8.323], [6.062, 9.76, 7.487], [1.297, 8.615, 4.243], [2.695, 3.581, 4.925], [0.005, 6.658, 0.331], [3.804, 7.813, 5.403], [5.682, 7.575, 1.222], [0.88, 4.025, 2.485], [0.375, 0.788, 9.345], [5.422, 6.702, 4.179], [6.249, 0.575, 10.839], [6.461, 2.405, 7.002], [7.706, 7.902, 3.248], [8.738, 7.589, 0.823], [3.472, 9.148, 9.923], [3.459, 4.399, 1.941], [10.875, 8.719, 1.924], [4.749, 8.936, 3.532], [1.572, 4.035, 7.38], [3.721, 2.181, 2.338], [7.147, 5.049, 2.298], [1.917, 7.727, 8.815], [10.495, 2.811, 8.43], [5.795, 9.455, 10.179], [11.035, 3.919, 10.717], [7.15, 9.932, 1.178], [6.982, 2.335, 2.085], [8.215, 3.793, 6.369], [9.56, 1.856, 10.364], [7.382, 3.239, 10.516], [1.779, 5.905, 4.165], [2.768, 8.084, 1.706], [6.521, 4.704, 7.846], [8.403, 3.51, 4.032], [4.755, 10.294, 1.183], [1.852, 6.403, 6.568], [7.875, 10.566, 8.665], [1.416, 1.271, 6.613], [0.222, 5.862, 8.759], [8.883, 5.327, 10.002], [10.439, 10.479, 7.168], [10.196, 6.355, 2.863], [4.854, 3.091, 0.417], [10.876, 7.829, 6.949], [1.792, 10.638, 2.252], [4.922, 7.355, 9.298], [10.997, 4.437, 5.135], [2.31, 3.704, 9.493], [7.752, 5.651, 4.969], [9.253, 3.577, 1.474], [8.23, 8.828, 6.982], [10.517, 0.244, 3.598], [4.752, 0.844, 8.661]], "Si": [[0.905, 6.982, 7.755], [10.185, 7.29, 1.537], [7.919, 3.628, 2.454], [0.782, 0.716, 2.828]]}}, "run_times": ["melt and quench on the learned potential PET-MAD-S 1.6 (with VASP's single points, to correct its pressure), 6 runs (97 to 102 atoms): 6,298 to 9,281 s each on 4 vCPUs (AMD EPYC).", "r²SCAN+rVV10 relaxation in VASP, 6 runs (97 to 102 atoms): 305 to 1,896 s each on 16 vCPUs (AMD EPYC, Intel Xeon).", "r²SCAN response to a field in VASP, 4 runs (97 to 100 atoms): 1,026 to 2,174 s each on 16 vCPUs (AMD EPYC, Intel Xeon).", "r²SCAN+rVV10 force constants in VASP, 4 runs (97 to 100 atoms): 617 to 788 s each on 16 vCPUs (AMD EPYC).", "r²SCAN+rVV10 elastic constants in VASP, 6 runs (97 to 102 atoms): 808 to 1,312 s each on 16 vCPUs (AMD EPYC).", "HSE06 levels in VASP, 4 runs (97 to 100 atoms): 139 to 230 s each on 16 vCPUs (AMD EPYC, Intel Xeon).", "r²SCAN optical spectrum in VASP, 4 runs (97 to 100 atoms): 572 to 732 s each on 16 vCPUs (AMD EPYC)."]}